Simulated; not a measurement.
{"material": "amorphous La₇₃Hf₂₇ oxynitride with 6% N", "nominal_atomic_percent": {"Hf": 10.44, "La": 28.21, "N": 3.68, "O": 57.67}, "how_its_cells_were_made": "The learned potential PET-MAD-S 1.6 cooled 6 melts of about 99 atoms (starting temperature 4200 to 4500 K) at 93 to 290 K/ps, with its pressure corrected to DFT's, to 45% of their starting temperature, and then to 300 K in a few ps. VASP, in r²SCAN+rVV10 without spin, then relaxed each glass's atoms and volume at 0 K. Springs kept the hot anions from pairing. So fast a quench leaves more disorder than a real glass has, and the composition may really crystallise or unmix.", "cell": "Number 6 of 6. One cell's values scatter about the glass's.", "atoms_in_the_cell": {"Hf": 10, "La": 28, "N": 4, "O": 56}, "structure": {"method": "A learned potential's quench, last relaxed in r²SCAN+rVV10 by our DFT code.", "cubic_cell_side_angstrom": 11.673, "positions_angstrom": {"Hf": [[6.82, 5.64, 0.37], [1.08, 11.38, 8.6], [0.94, 7.8, 6.25], [0.65, 8.4, 11.36], [0.44, 9.65, 2.55], [6.87, 8.19, 6.21], [9.43, 8.94, 4.45], [1.07, 11.55, 0.19], [8.89, 2.54, 0.21], [3.35, 0.06, 2.42]], "La": [[9.44, 5.88, 6.45], [6.46, 6.04, 3.52], [1.19, 4.64, 7.29], [10.01, 0.32, 2.39], [5.1, 2.63, 0.94], [6.81, 11.3, 7.19], [3.47, 8.97, 8.78], [6.98, 8.18, 9.75], [9.46, 11.02, 10.73], [1.12, 11.25, 5.29], [3.79, 8.62, 4.57], [6.03, 11.06, 11.67], [10.18, 4.58, 2.58], [4.12, 7.99, 0.87], [6.95, 2.9, 8.92], [3.35, 5.34, 10.16], [4.88, 4.96, 6.81], [3.69, 1.67, 9.42], [6.53, 10.75, 3.44], [10.02, 9.19, 7.92], [10.34, 1.97, 8.08], [3.19, 4.28, 3.58], [9.08, 8.01, 1.15], [1.08, 6.68, 2.79], [10.57, 5.82, 10.04], [0.92, 3.18, 0.07], [7.67, 2.88, 5.24], [4.34, 1.62, 5.43]], "N": [[1.26, 11.55, 2.41], [8.07, 7.42, 4.67], [1.75, 8.53, 1.49], [11.14, 10.03, 0.75]], "O": [[10.58, 8.33, 10.09], [10.4, 4.28, 7.98], [4.81, 3.85, 8.96], [5.67, 1.33, 10.48], [5.37, 1.56, 7.51], [9.01, 1.89, 10.0], [1.13, 6.04, 5.22], [4.44, 9.86, 2.36], [11.4, 6.73, 0.49], [8.3, 1.6, 7.14], [9.42, 4.34, 4.74], [5.78, 9.7, 5.31], [3.1, 0.28, 0.38], [2.4, 7.57, 10.59], [5.43, 6.4, 10.78], [6.43, 7.38, 1.52], [11.13, 1.18, 0.42], [1.36, 8.88, 4.42], [10.84, 10.66, 4.21], [8.16, 7.46, 7.7], [0.78, 1.12, 7.1], [3.54, 6.65, 3.07], [10.71, 11.38, 8.77], [5.42, 6.92, 5.54], [5.46, 0.56, 1.97], [5.7, 8.85, 7.88], [10.7, 8.03, 3.0], [3.09, 11.28, 8.3], [10.31, 3.98, 0.1], [0.7, 9.81, 7.25], [8.32, 6.46, 10.92], [6.53, 0.83, 4.91], [2.86, 8.28, 6.62], [5.4, 4.75, 1.68], [1.02, 4.5, 9.84], [3.0, 3.6, 5.87], [9.22, 2.55, 2.33], [0.04, 6.75, 7.77], [5.53, 3.86, 4.66], [8.62, 9.97, 2.81], [7.84, 9.51, 11.56], [3.52, 2.07, 2.95], [10.61, 8.11, 5.85], [1.1, 4.36, 2.25], [8.38, 9.85, 6.01], [8.25, 0.63, 0.69], [1.31, 10.15, 10.31], [3.25, 3.25, 11.36], [4.93, 9.32, 10.69], [8.3, 5.6, 1.92], [7.23, 3.62, 11.5], [1.28, 1.17, 10.09], [8.02, 10.33, 8.94], [3.35, 11.34, 4.51], [7.25, 4.38, 7.02], [3.01, 5.79, 7.96]]}}, "density": {"method": "The volume that VASP's r²SCAN+rVV10 gave after the learned potential's quench.", "known_error": "It was 4% from the measured density (root mean square) in 45 oxide glasses and dense films.", "g_per_cm3": 6.92}, "thermal_conductivity": {"method": "Calculated by the harmonic theory of Allen and Feldman, in r²SCAN+rVV10 without spin, by our plane-wave PAW DFT code. That relaxed the cell's atoms again at its volume, to 0.003 eV/Å, and found its force constants by perturbation theory, at 500 eV and Γ. They were interpolated to 4×4×4 wavevectors, with the long-ranged forces of the Born charges. A mode's diffusivity sums its couplings to the others by the heat flux, and we gave that sum's delta function a Gaussian's standard deviation of 0.88 meV, which is four spacings of the lower half of the modes. The modes have Bose–Einstein statistics, and the structure is frozen at every temperature. Anharmonicity, the long free paths of sound waves, any electrons' heat and a film's interfaces are left out.", "known_error": "It usually reads low, and it failed its check on films. For about 55 bulk oxide glasses at room temperature, it gave a median 0.8 of the measured value, and 0.65 to 1.1 for eight in ten. About a quarter of those were measured as diffusivities, which we multiplied by our own heat capacities. For 19 oxide and nitride films the median was 0.8 too, but that range was 0.5 to 1.6, and it predicted the changes between one laboratory's films no better than assuming none. In–Zn and In–Ga–Zn oxides read 0.45 to 0.75, and no oxide of Hf or Zr could be checked. Other temperatures are nearly unchecked, and the cold values can be much lower still, as Si₃N₄'s was at 100 K.", "at_300_k_w_per_m_k": 0.717, "along_x_y_and_z_at_300_k_w_per_m_k": [0.716, 0.689, 0.746], "by_temperature_w_per_m_k": {"100 K": 0.404, "150 K": 0.536, "200 K": 0.623, "250 K": 0.679, "300 K": 0.717, "400 K": 0.761, "500 K": 0.784, "600 K": 0.797}}, "dielectric_response": {"method": "Perturbation theory in r²SCAN+rVV10 by our DFT code, on a shifted 2×2×2 mesh, with the ions' part from the harmonic modes at Γ. One soft mode can dominate that part in a cell.", "known_error": "These weren't themselves checked against measurements. In 356 oxide cells both constants were a median 2% above those of a method in VASP, whose static constant erred by about 25% against measured oxides. That one was 1.6 to 1.8 times too high for five of nine films with much La or Zr, and only 0.4 to 0.6 of the four highest measured constants, those of Nb₂O₅, SrTa₂O₆, LaLuO₃ and a bismuth borate.", "electronic_dielectric_constant": 4.41, "static_dielectric_constant": 24.0, "mean_born_charges_e": {"Hf": 4.63, "La": 4.11, "N": -3.05, "O": -2.66}}, "notes_on_the_results": {"remarks": ["1 of the 6 melts showed Bragg peaks at first, and ended amorphous only when cooled again, faster."]}, "run_times": ["r²SCAN+rVV10 relaxation, perturbation theory with a field and Allen–Feldman sums in our DFT code (98 atoms): 925 s on 16 vCPUs (AMD EPYC)."]}